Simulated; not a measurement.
{"material": "amorphous Y₀.₇Ga₀.₃O₁.₅ on Ge", "family": "amorphous insulators on silicon, germanium and other cubic channels", "design": {"channel": "Ge", "host": "Y", "guest": "Ga", "share": 0.3, "nitrogen": 0}, "what": "band alignment of amorphous Y₀.₇Ga₀.₃O₁.₅ and Ge(001), as the mean of 10 stacks", "method": "A stack is periodic, with two abrupt interfaces on Ge(001), and has no native oxide, interlayer, hydrogen or fixed charge. The insulator has just enough extra anions to take the electrons of the faces' cut bonds. The insulator was melted and quenched between the faces by the learned potential PET-MAD, with every mass set to 25 u, under restraints that keep the channel whole, its back bonds free of anions, the anions apart and the film unpolarised. Then r²SCAN relaxed it for up to about eight steps at one k-point, with the channel's inner planes held, and lined up the two sides by the potentials at their atoms. The insulator's edges are medians over 6 cells of the glass alone, which PET-MAD quenched and r²SCAN relaxed. They are from PBE0 with 1/ε∞ of exact exchange, in one snapshot of PET-MAD's zero-point and 300 K vibrations. The channel's edges are HSE06's at r²SCAN's lattice, with the valence edge raised as spin–orbit coupling raises r²SCAN's. The code is our DFT code, but for the channel's lattice and spin–orbit shift and the glass's ε∞, which are VASP's. The optical permittivity is from r²SCAN in VASP.", "check_against_measurements": {"summary": "This method failed its check, against internal photoemission from one group on 12 channels and photoemission from seven groups on silicon. Between channels, a change in the insulator's conduction edge over the channel's valence edge was 0.68 eV off (root mean square), where 0.5 was allowed and predicting no change gives 0.70. A change of insulator was 0.69 eV off for electrons, against 0.64, and 0.87 for holes, against 0.92. Without silica, both were about twice as far off as predicting no change. Against internal photoemission, the conduction edges of insulators other than silica lay 0.5 eV too low on silicon, on average, and 0.5 eV too high on germanium. Barriers for holes were 0.7 eV too high on average, and Al₂O₃'s and HfO₂'s on silicon 0.9 to 2.3 eV too high. Nine of the alloy channels weren't compared, SiGe among them. The channel's gap, which the barrier for electrons subtracts, is unchecked, as are the density, the permittivity and the bonds.", "properties": {}}, "caveats": ["The potential feels no long-range field, and it sets where the ions near the interface end up, and so the interface's dipole. Melting eight pairs again in r²SCAN moved their mean barriers by up to 0.7 eV, and the standard errors leave that out.", "A stack has a gap if r²SCAN gives it over 0.3 eV at its one k-point. The others are averaged in, and the mean is unsound if they are the majority.", "By our own rule, a cell is partly crystallised if its cations' strongest Bragg peak is over half a perfect crystal's. Glassy ones have 0.15 to 0.4 of it, and some lie between.", "The hybrid's gaps of these glasses can miss those of real films by about 2 eV either way. Silica's is 9.9 eV against a measured 8.9 (Afanas'ev and Stesmans, 2000)."], "percent_of_stacks_with_a_gap": 100.0, "channel_gap_ev": 0.618, "values": {"electron_barrier_ev": 1.991, "hole_barrier_ev": 2.923, "insulator_gap_ev": 5.531, "density_g_cm3": 4.921, "optical_permittivity": 3.63}, "standard_errors_of_sampling": {"electron_barrier_ev": 0.116, "hole_barrier_ev": 0.102, "insulator_gap_ev": 0.069, "density_g_cm3": 0.056, "optical_permittivity": 0.04}, "standard_deviation_between_stacks_ev": 0.281, "with_the_glass_edges_from": {"r2scan": {"electron_barrier_ev": 1.431, "hole_barrier_ev": 1.708}, "hse06": {"electron_barrier_ev": 1.719, "hole_barrier_ev": 2.447}, "dielectric_dependent_pbe0_at_rest": {"electron_barrier_ev": 2.148, "hole_barrier_ev": 3.002}}, "partly_crystallised_but_counted_with_the_rest": {"stacks": "0 of 10", "cells_of_the_glass": "0 of 6"}, "definitions": "The barrier for holes is the channel's valence edge less the insulator's, and that for electrons is the insulator's conduction edge less the channel's. By our own rule, the glass's valence edge passes over one filled level for every 20 anions, which in oxides usually puts it 0.2 to 0.7 eV under the highest, and with nitrogen can put it further. Its conduction edge passes over up to as many empty levels that are spread over fewer than ten atoms.", "run_times": ["r²SCAN and HSE06 on the channel's crystal in our DFT code (8 atoms): 44 s on 16 vCPUs (Intel Xeon).", "melt, quench and vibrations of the glass with PET-MAD, 6 runs (100 atoms): 1,458 to 2,044 s each on 4 vCPUs (AMD EPYC).", "r²SCAN relaxation of the glass in our DFT code, 6 runs (100 atoms): 153 to 437 s each on 16 vCPUs (AMD EPYC, Intel Xeon).", "levels of the glass in our DFT code, once with HSE06 and twice with dielectric-dependent PBE0, 6 runs (100 atoms): 248 to 917 s each on 16 vCPUs (AMD EPYC, Intel Xeon).", "melt and quench of the insulator on the channel with PET-MAD, 10 runs (229 atoms): 571 to 1,191 s each on 16 vCPUs (AMD EPYC, Intel Xeon).", "r²SCAN relaxation of the stack in our DFT code, 10 runs (229 atoms): 255 to 550 s each on 16 vCPUs (AMD EPYC, Intel Xeon)."]}